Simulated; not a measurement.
{"formula": "Er8CoGa3", "space_group": "P6_3mc", "property": "Bader charges", "method": {"name": "r²SCAN, with Bader's analysis of the density", "program": "our DFT code", "known_error": "In our tests on ten compounds of lanthanides with 4f in the core, our DFT code's charge on the lanthanide was 0.03 to 0.08 e higher than VASP's, and no other element's differed by more."}, "notes": ["Sites are numbered by element in the order of the structure's list, and are given only where an element's atoms differ by 0.05 e or more.", "A Bader charge is not an oxidation state: in a salt it's usually smaller, and in an alloy it also counts how the atoms share the space.", "Our own script averages the atoms' charges, and gives any maximum of the density on a bond between two like atoms of a non-metal or metalloid to those atoms.", "Electrons between the atoms, as in an electride, count as an atom's unless the density has a maximum there.", "The remaining notes are on the crystal's structure and ground state.", "Er is calculated as trivalent, with its 4f electrons held in the core, so their moment and levels are left out. Its PAW file is pslibrary's, regenerated with an added f projector that was set by agreement with VASP."], "caution": "The crystal's structure or ground state is in some doubt; see the notes after the results.", "values": {"mean_charges_e": {"Er": 1.16, "Co": -2.7, "Ga": -2.19}, "charges_of_unlike_sites_e": {"Er1": 1.22, "Er2": 1.14, "Er3": 1.14, "Er4": 1.17}, "mean_basin_volumes_Å3": {"Er": 19.5, "Co": 29.4, "Ga": 33.8}}, "structure": {"cell": {"a": 9.839, "c": 6.839}, "sites": [["Er", "2a", 0, 0, 0], ["Er", "2b", "1/3", "2/3", 0.0975], ["Er", "6c", 0.1731, 0.8269, 0.7786], ["Er", "6c", 0.4634, 0.5366, 0.4781], ["Co", "2b", "1/3", "2/3", 0.7118], ["Ga", "6c", 0.1637, 0.8363, 0.2279]], "relaxed_in": "r²SCAN", "starting_structure": "a calculated one from the Materials Project"}, "ground_state": {"method": "r²SCAN", "program": "our DFT code", "energy_above_hull_meV_per_atom": 0, "magnetic_order_without_4f_moments": "none"}, "notes_on_the_results": {"notes": ["The remaining notes are on the crystal's structure and ground state.", "The ground state's bands, in r²SCAN, touch or overlap only slightly, and that functional can close a real gap."]}, "run_times": {"this_property": ["Our DFT code, r²SCAN single point with Bader charges (24 atoms, 200 k-points): 63 s on 16 vCPUs (AMD EPYC)."]}}